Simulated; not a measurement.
{"formula": "ScMg2Zn9", "space_group": "R-3m", "property": "electric field gradients and quadrupole couplings", "method": {"name": "r²SCAN", "program": "dft", "known_error": "In our tests on 74 crystals, 83 quadrupole couplings of various elements lay typically 10% from the measured ones, and within 25% four times in five, though small ones can be far off."}, "notes": ["The gradients are for atoms at rest. Vzz is the tensor's principal value of largest size. A coupling is the size of eQVzz/h, for the isotope's tabulated quadrupole moment Q (Stone, IAEA, INDC(NDS)-0833, 2021). A site's number counts its element's sites in the structure's order."], "caution": "Some of these results are doubtful; see the notes after them.", "values": {"sites": {"Sc": {"Vzz_1e21_V_per_m2": 1.05, "asymmetry": 0.0, "Vzz_axis": "along c", "isotope": "45Sc", "quadrupole_coupling_size_MHz": 5.57, "highest_NQR_line_MHz": 1.19}, "Mg": {"Vzz_1e21_V_per_m2": 0.04}, "Zn1": {"Vzz_1e21_V_per_m2": -3.2, "asymmetry": 0.0, "isotope": "67Zn", "quadrupole_coupling_size_MHz": 9.43, "highest_NQR_line_MHz": 2.83}, "Zn2": {"Vzz_1e21_V_per_m2": -1.99, "asymmetry": 0.0, "isotope": "67Zn", "quadrupole_coupling_size_MHz": 5.86, "highest_NQR_line_MHz": 1.76}, "Zn3": {"Vzz_1e21_V_per_m2": -0.87, "asymmetry": 0.95, "isotope": "67Zn", "quadrupole_coupling_size_MHz": 2.57, "highest_NQR_line_MHz": 0.684}}}, "structure": {"cell": {"a": 5.134, "c": 24.863}, "sites": [["Sc", "3a", 0, 0, 0], ["Mg", "6c", 0, 0, 0.1409], ["Zn", "3b", 0, 0, 0.5], ["Zn", "6c", 0, 0, 0.3333], ["Zn", "18h", 0.1647, 0.8353, 0.2493]], "relaxed_in": "r²SCAN", "starting_structure": "a calculated one from the Alexandria database"}, "ground_state": {"method": "r²SCAN", "program": "dft", "energy_above_hull_meV_per_atom": 15, "magnetic_order": "none"}, "notes_on_the_results": {"notes": ["At Sc, a coarser mesh of k-points changes the gradient by 7%.", "At Mg, Zn1, Zn2 and Zn3, a coarser mesh of k-points may change the gradient by up to a quarter, or by 0.04 × 10²¹ V/m² where it is small.", "At Mg the asymmetry comes out as 0.00, and 25Mg's coupling and highest NQR line as 0.186 and 0.056 MHz. Only Vzz is given as a value, and it shows only that the gradient is near zero, since in a metal so small a one may be mostly the k-mesh's noise.", "Where the asymmetry is near 1, Vzz's sign and axis say little."]}, "run_times": {"this_property": ["r²SCAN single point with electric field gradients (12 atoms, 1,323 k-points): 13 s on 16 vCPUs (AMD EPYC).", "r²SCAN single point with electric field gradients (12 atoms, 500 k-points): 20 s on 4 vCPUs (AMD EPYC).", "Together these used 4.8 vCPU-minutes."]}}